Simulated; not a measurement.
{"formula": "Y2ZnSi", "space_group": "P2_1/m", "property": "electric field gradients and quadrupole couplings", "method": {"name": "r²SCAN", "program": "dft", "known_error": "In our tests on 74 crystals, none a known magnet or with a U, 83 quadrupole couplings lay typically 10% from the measured ones, but small ones can be far off, and in four salts with nearly degenerate d orbitals Fe's Mössbauer splittings were mostly 1.6 to 3 times too large."}, "notes": ["The gradients are for atoms at rest. Vzz is the tensor's principal value of largest size. A coupling is the size of eQVzz/h, for the isotope's tabulated quadrupole moment Q (Stone, IAEA, INDC(NDS)-0833, 2021). A site's number counts its element's sites in the structure's order.", "The gradients are those of the magnetic state, whose order, uneven filling of the orbitals or slight distortion can give a site a gradient or an asymmetry that the structure's symmetry forbids. Where it makes a site's atoms differ, the largest is given. An NQR line leaves out the hyperfine field of that order, which would split it."], "caution": "Some of these results are doubtful; see the notes after them.", "values": {"sites": {"Y1": {"Vzz_1e21_V_per_m2": 1.62, "asymmetry": 0.09}, "Y2": {"Vzz_1e21_V_per_m2": 1.36, "asymmetry": 0.59}, "Zn": {"Vzz_1e21_V_per_m2": 1.57, "asymmetry": 0.16, "Vzz_axis": "along b", "isotope": "67Zn", "quadrupole_coupling_size_MHz": 4.63, "highest_NQR_line_MHz": 1.38}, "Si": {"Vzz_1e21_V_per_m2": -0.65, "asymmetry": 0.43}}}, "structure": {"cell": {"a": 5.78, "b": 4.033, "c": 8.311, "beta": 108.92}, "sites": [["Y", "2e", 0.2098, 0.25, 0.4288], ["Y", "2e", 0.7139, 0.25, 0.9296], ["Zn", "2e", 0.645, 0.25, 0.284], ["Si", "2e", 0.1441, 0.25, 0.7868]], "relaxed_in": "r²SCAN", "starting_structure": "a calculated one from the Alexandria database"}, "ground_state": {"method": "r²SCAN", "program": "dft", "energy_above_hull_meV_per_atom": 16, "magnetic_order": "ferromagnetic"}, "notes_on_the_results": {"notes": ["At Y1, Y2 and Si, a coarser mesh of k-points may change the gradient by up to a quarter, or by 0.04 × 10²¹ V/m² where it is small.", "The remaining notes are on the crystal's structure and ground state.", "DFT often gives a metal weak moments that the real one lacks, so this one's may not be real."]}, "run_times": {"this_property": ["r²SCAN single point with electric field gradients, 2 runs (8 atoms, spin-polarised): 71 s (1,056 k-points) and 2.2 min (2,160 k-points) on 16 vCPUs (AMD EPYC)."]}}